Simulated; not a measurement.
{"formula": "Sr3(Se2O5)(SeO3)Cl2", "space_group": "Pnma", "property": "relaxed structure and formation energy", "method": {"name": "r²SCAN", "program": "dft", "known_error": "On oxides and halides in our tests, it missed measured formation enthalpies by 0.07 eV per atom and volumes by 1% on average. Its competing phases and elements may have used any of our builds. Put on one zero, their energies agreed within 0.13 meV per atom in nine of ten, but about one magnetic run in fifty ended in another state."}, "notes": ["A learned potential took the relaxation's first steps, and DFT finished it. No distortion of lower symmetry was looked for, except any that an order of spins or orbitals brings, so the crystal may be unstable against one.", "The hull is built from a list of measured and predicted phases of these elements, in the same method. Most of those were relaxed by a learned potential and then loosely by DFT, which in a few left the potential's cell as it was.", "A label such as Sr1 counts that element's sites, in the structure's order.", "Our list of phases has no other structure of this formula, so none was compared.", "The gap in r²SCAN is typically 20 to 30% too narrow, by our tests."], "values": {"formation_energy_eV_per_atom": -1.996, "energy_above_hull_meV_per_atom": 0, "cohesive_energy_eV_per_atom": 4.39, "band_gap_eV": 3.99, "gap_is_direct": false, "least_direct_gap_eV": 4.09, "density_g_per_cm3": 4.14, "volume_Å3_per_atom": 17.51, "magnetic_order": "none", "dimensions_of_bonding": 3, "is_polar": false, "nearest_neighbours_Å": {"Se–O": 1.66, "Sr–O": 2.53, "Sr–Cl": 3.01}, "neighbours": {"Sr1": "8 O at 2.58 to 2.91 Å and 2 Cl at 3.12 and 3.30 Å", "Sr2": "8 O at 2.56 to 2.93 Å and 2 Cl at 3.08 and 3.85 Å [2 more O at 3.86 to 3.87 Å]", "Sr3": "5 O (2 at 2.53, 2 at 2.54 and 1 at 2.57 Å) and 3 Cl (1 at 3.01 and 2 at 3.08 Å) [SrO₅Cl₃ square antiprism]", "Se1 and Se3": "3 O at 1.66 to 1.84 Å", "Se2": "3 O (2 at 1.68 and 1 at 1.84 Å)", "Cl1": "4 Sr (1 at 3.01 and 3 at 3.08 Å)", "Cl2": "3 Sr (1 at 3.12, 1 at 3.30 and 1 at 3.85 Å, the nearest two 142° apart)", "O1": "1 Se at 1.70 Å and 3 Sr (1 at 2.57 and 2 at 2.93 Å)", "O2": "2 Se at 1.84 Å (128° apart) and 2 Sr at 2.91 Å", "O3": "1 Se at 1.66 Å and 2 Sr at 2.53 and 2.74 Å", "O4 and O5": "1 Se at 1.68 to 1.71 Å and 3 Sr at 2.54 to 2.77 Å"}, "shortest_distances_of_other_pairs_Å": {"Sr–Se": 3.4}, "lowest_mixture_of_other_formulas": [{"formula": "SrSe2O5", "space_group": "P-1", "share_of_atoms": 0.5, "formation_energy_eV_per_atom": -1.583, "structure_is_from": "the Materials Project"}, {"formula": "Sr3(SeO3)2Cl2", "space_group": "C2", "share_of_atoms": 0.406, "formation_energy_eV_per_atom": -2.264, "structure_is_from": "the Materials Project"}, {"formula": "SrCl2", "space_group": "Fm-3m", "share_of_atoms": 0.094, "formation_energy_eV_per_atom": -2.853, "structure_is_from": "the Materials Project"}], "energy_above_that_mixture_meV_per_atom": -17}, "structure": {"cell": {"a": 11.61, "b": 5.533, "c": 17.444}, "sites": [["Sr", "4c", 0.0392, 0.25, 0.1991], ["Sr", "4c", 0.3673, 0.25, 0.5132], ["Sr", "4c", 0.3702, 0.25, 0.0762], ["Se", "4c", 0.128, 0.25, 0.8968], ["Se", "4c", 0.2567, 0.25, 0.6934], ["Se", "4c", 0.4458, 0.25, 0.8347], ["Cl", "4c", 0.103, 0.25, 0.5002], ["Cl", "4c", 0.2553, 0.25, 0.3052], ["O", "4c", 0.2007, 0.25, 0.9813], ["O", "4c", 0.4038, 0.25, 0.7332], ["O", "8d", 0.0312, 0.0109, 0.676], ["O", "8d", 0.0346, 0.0157, 0.9122], ["O", "8d", 0.216, 0.5178, 0.1343]], "relaxed_in": "r²SCAN", "before_relaxation": {"source": "a calculated one from the Materials Project", "space_group": "Pnma", "cell": {"a": 11.741, "b": 5.601, "c": 17.751}, "sites": [["Sr", "4c", 0.0392, 0.25, 0.1989], ["Sr", "4c", 0.3678, 0.25, 0.5135], ["Sr", "4c", 0.3712, 0.25, 0.0763], ["Se", "4c", 0.1293, 0.25, 0.8969], ["Se", "4c", 0.2555, 0.25, 0.6927], ["Se", "4c", 0.4451, 0.25, 0.8348], ["Cl", "4c", 0.1026, 0.25, 0.5005], ["Cl", "4c", 0.2558, 0.25, 0.3042], ["O", "4c", 0.2034, 0.25, 0.9806], ["O", "4c", 0.403, 0.25, 0.7333], ["O", "8d", 0.0308, 0.0098, 0.6758], ["O", "8d", 0.0354, 0.0147, 0.9125], ["O", "8d", 0.2164, 0.5173, 0.1337]]}}, "notes_on_the_results": {"notes": ["Through its 2 Cl and 8 O, Sr1 shares a face with 1 Sr, edges with 4 Sr and 4 Se, and corners with 5 Sr and 2 Se. Through its 2 Cl and 8 O, Sr2 shares faces with 3 Sr, edges with 4 Sr and 4 Se, and corners with 4 Sr. Through its 3 Cl and 5 O, Sr3 shares faces with 2 Sr, edges with 4 Sr, and corners with 3 Sr and 5 Se. Through its 3 O, Se1 shares edges with 3 Sr, and corners with 3 Sr. Through its 3 O, Se2 shares edges with 3 Sr, and corners with 2 Sr and 1 Se (Se–O–Se 128°). Through its 3 O, Se3 shares edges with 2 Sr, and corners with 2 Sr and 1 Se (Se–O–Se 128°).", "The formation energy is relative to fcc Sr (ferromagnetic in r²SCAN, unlike the real metal; the moments lower that metal by about 8 meV per Sr atom), trigonal Se, Cl₂ molecules and O₂ molecules.", "The relaxed crystal is itself among the listed phases, one from the Materials Project, and the Materials Project or the COD lists a sample in its space group.", "No moments survive from a start with parallel spins.", "The band gap is indirect, from a point near k = (0, 0.4, 0) to Γ. The least direct gap lies at Γ. Here k is in the reciprocal axes of the conventional cell."]}, "run_times": {"relaxation_and_ground_state": ["The learned potential PET-MAD, first guess at the structure, which DFT may not use (64 atoms): 14 s on 4 vCPUs (AMD EPYC).", "r²SCAN single point, 2 runs (64 atoms): 26 s (8 k-points, spin-polarised) and 35 s (40 k-points) on 16 vCPUs (Intel Xeon).", "r²SCAN relaxation (64 atoms, 8 k-points, 8 steps): 29 s on 16 vCPUs (Intel Xeon).", "r²SCAN single point with band energies, 2 runs (64 atoms, 8 k-points): 32 s (bands at 21 k-points) and 37 s (bands at 27 k-points) on 16 vCPUs (Intel Xeon).", "Together these used 43 vCPU-minutes."]}}